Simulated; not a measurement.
{"formula": "Ba4PdTeI2", "space_group": "P2/m", "property": "orbital make-up of the electronic states", "method": {"name": "r²SCAN+rVV10, with Löwdin's projections of the states", "program": "our DFT code", "known_error": "In our tests on 61 crystals, our DFT code and VASP agreed within 0.05 eV on a centre and 1 point on a share nine times in ten, but another choice of orbitals often changes a share by 10 to 60% of itself, and typically moves a centre by 0.1 eV, or by 0.3 for an early metal's d and 0.7 for a metal's p."}, "notes": ["Our DFT code projects the states on free atoms' orbitals, made orthogonal by Löwdin's method, and our own script averages over energy, so counts and shares are approximate.", "A shell's centre is the mean energy of the middle 80% of its filled states, over all its element's atoms, and its marks are the means around their 10% and 90% points. Its count includes its share of the bonds, so a formally empty shell has one too.", "Energies are from the Fermi level, and states are counted down to −12 eV, or −17 for Ba 5p, Te 5s, Te 5p and I 5p. A shell may have gaps between its marks, so its centre is a mean and needn't be a level. Weight in a distant band can pull a mark far out, and the centre too.", "Densities of states are of both spins, and are converged to about 5%, except beside narrow peaks and in dips. Those at the Fermi level are averaged over about 0.1 eV, so beside a steep edge they take in its tail.", "The rest of the states lies in shells that aren't named, such as most elements' outer s, or in no orbital, as between the atoms. Most metals' empty p shells aren't projected on, so their neighbours' counts and shares take in part of that weight.", "The empty d shell of Ba is projected on for the shares, and not for the counts.", "The d shell of Ba is wide enough to take in part of the neighbours' states, so its weight at the Fermi level can be too high.", "These states are calculated without spin–orbit coupling, which would split Ba 5p, I 5p and Te 5p."], "caution": "The crystal's structure or ground state is in some doubt; see the notes after the results.", "structure": {"cell": {"a": 8.557, "b": 4.707, "c": 8.711, "beta": 107.54}, "sites": [["Ba", "2m", 0.2413, 0, 0.7773], ["Ba", "2n", 0.215, 0.5, 0.2079], ["Pd", "1a", 0, 0, 0], ["Te", "1e", 0.5, 0.5, 0], ["I", "1f", 0, 0.5, 0.5], ["I", "1g", 0.5, 0, 0.5]], "relaxed_in": "r²SCAN+rVV10", "starting_structure": "a calculated one from the Alexandria database"}, "values": {"filled_shells": {"Ba 5p": {"electrons_per_atom": 6.0, "centre_eV": -14.76, "lower_mark_eV": -15.1, "upper_mark_eV": -14.4}, "Pd 4d": {"electrons_per_atom": 9.7, "centre_eV": -2.94, "lower_mark_eV": -3.1, "upper_mark_eV": -2.8}, "Te 5s": {"electrons_per_atom": 1.9, "centre_eV": -11.71, "lower_mark_eV": -13.1, "upper_mark_eV": -11.7}, "Te 5p": {"electrons_per_atom": 5.4, "centre_eV": -3.48, "lower_mark_eV": -3.9, "upper_mark_eV": -3.1}, "I 5p": {"electrons_per_atom": 5.7, "centre_eV": -5.23, "lower_mark_eV": -5.7, "upper_mark_eV": -4.7}}, "states_at_the_fermi_level_per_eV_per_atom": 0.51, "mean_states_per_eV_per_atom_in_ranges_from_the_fermi_level": {"−1.5 to 0 eV": 0.17, "−0.3 to 0 eV": 0.54, "0 to 0.3 eV": 0.73, "0 to 1.5 eV": 0.78}, "shares_at_the_fermi_level_percent": {"Ba 5d": 77, "Pd 4d": 2, "I 5p": 2, "Te 5p": 1, "the rest": 18}, "states_at_the_fermi_level_per_eV_per_atom_of_its_element": {"Ba 5d": 0.79, "Pd 4d": 0.09, "Te 5s": 0.007, "Te 5p": 0.054, "I 5p": 0.04}}, "ground_state": {"method": "r²SCAN+rVV10", "program": "our DFT code", "energy_above_hull_meV_per_atom": 38, "magnetic_order": "ferromagnetic", "kind_of_order_is_decided_in_this_method": false}, "notes_on_the_results": {"notes": ["Within 1.5 eV of the Fermi level the density of states, per eV and atom and averaged over about 0.1 eV, is highest (0.93) at the upper end of that range. Unaveraged, it is under 0.002, as in a gap or a very light band, from about −1.52 to −0.77 eV.", "The remaining notes are on the crystal's structure and ground state.", "The magnetic order is undecided, since a rougher run with opposed spins, which are slight within the atomic spheres, ended near or below parallel spins and wasn't followed up. DFT often gives a metal weak moments that the real one lacks, so this one's may not be real."]}, "run_times": {"this_property": ["Our DFT code, r²SCAN+rVV10 single point with density of states, 2 runs (8 atoms, 200 k-points, 896-point k-mesh for the density of states, spin-polarised): 2.5 to 3.4 min each on 16 vCPUs (Intel Xeon).", "Of these, the runs added for the analysis of the shells (methods run: r²SCAN+rVV10) used 39 vCPU-minutes.", "Of these, the runs added for the analysis of the Fermi level (methods run: r²SCAN+rVV10) used 55 vCPU-minutes.", "A calculation may also rest on runs that weren't added for it."]}}